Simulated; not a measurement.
{"formula": "Ca2PdGa", "space_group": "P2_1/m", "property": "electric field gradients and quadrupole couplings", "method": {"name": "r²SCAN", "program": "our DFT code", "known_error": "In our tests on 74 crystals, none a known magnet or with a U, 83 quadrupole couplings lay typically 10% from the measured ones, but small ones can be far off, and in four salts with nearly degenerate d orbitals Fe's Mössbauer splittings were mostly 1.6 to 3 times too large."}, "notes": ["The gradients are for atoms at rest. Vzz is the tensor's principal value of largest size. A coupling is the size of eQVzz/h, for the isotope's tabulated quadrupole moment Q (Stone, IAEA, INDC(NDS)-0833, 2021). A site's number counts its element's sites in the structure's order.", "The gradient at Pd is what is left of large parts that cancel. In our repeats of gradients over 0.3 × 10²¹ V/m² that passed our other checks, our DFT code's and VASP's sizes differed by over a quarter at 3 of 36 sites of Pd and 12 of 55 of Pt.", "The gradients are those of the magnetic state, whose order, uneven filling of the orbitals or slight distortion can give a site a gradient or an asymmetry that the structure's symmetry forbids. Where it makes a site's atoms differ, the largest is given. An NQR line leaves out the hyperfine field of that order, which would split it."], "caution": "Some of these results are doubtful; see the notes after them.", "values": {"sites": {"Ca1": {"Vzz_1e21_V_per_m2": -1.02, "asymmetry": 0.22, "isotope": "43Ca", "quadrupole_coupling_size_MHz": 1.0, "highest_NQR_line_MHz": 0.214}, "Ca2": {"Vzz_1e21_V_per_m2": -0.95, "asymmetry": 0.27, "isotope": "43Ca", "quadrupole_coupling_size_MHz": 0.939, "highest_NQR_line_MHz": 0.2}, "Pd": {"Vzz_1e21_V_per_m2": -6.64, "asymmetry": 0.34, "isotope": "105Pd", "quadrupole_coupling_size_MHz": 106, "highest_NQR_line_MHz": 31.1}, "Ga": {"Vzz_1e21_V_per_m2": 3.41, "asymmetry": 0.13, "Vzz_axis": "at 87° to its shortest bond (to Pd)", "isotope": "69Ga", "quadrupole_coupling_size_MHz": 14.1, "highest_NQR_line_MHz": 7.08}}}, "structure": {"cell": {"a": 5.777, "b": 4.298, "c": 8.476, "beta": 105.68}, "sites": [["Ca", "2e", 0.2083, 0.25, 0.4291], ["Ca", "2e", 0.7207, 0.25, 0.9276], ["Pd", "2e", 0.1619, 0.25, 0.7804], ["Ga", "2e", 0.656, 0.25, 0.2786]], "relaxed_in": "r²SCAN", "starting_structure": "a calculated one from the Alexandria database"}, "ground_state": {"method": "r²SCAN", "program": "our DFT code", "energy_above_hull_meV_per_atom": 46, "magnetic_order": "ferromagnetic", "kind_of_order_is_decided_in_this_method": false}, "notes_on_the_results": {"notes": ["By Löwdin's projections, Ga's p orbital along the axis of Vzz holds 0.91 electrons, and the two across it 0.89 each on average. These counts move charge from anions to cations, so they compare only between sites with like neighbours, and to about 0.03 electron. In our tests an imbalance of under 0.2 electron followed the gradient poorly.", "At Ca1, Ca2 and Pd, a coarser mesh of k-points may change the gradient by up to a quarter, or by 0.04 × 10²¹ V/m² where it is small.", "The remaining notes are on the crystal's structure and ground state.", "The magnetic order is undecided, since a rougher run with opposed spins, which are slight within the atomic spheres, ended near or below parallel spins and wasn't followed up. DFT often gives a metal weak moments that the real one lacks, so this one's may not be real."]}, "run_times": {"this_property": ["Our DFT code, r²SCAN single point with electric field gradients, 2 runs (8 atoms, spin-polarised): 73 s (880 k-points) and 2.0 min (1,820 k-points) on 16 vCPUs (AMD EPYC).", "Our DFT code, r²SCAN single point (8 atoms, 432 k-points, spin-polarised): 42 s on 16 vCPUs (AMD EPYC).", "Together these used 63 vCPU-minutes."]}}